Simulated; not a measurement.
{"formula": "Rh2GeSb", "space_group": "Pmn2_1", "property": "orbital make-up of the electronic states", "method": {"name": "r²SCAN, with Löwdin's projections of the states", "program": "our DFT code", "known_error": "In our tests on 61 crystals, our DFT code and VASP agreed within 0.05 eV on a centre and 1 point on a share nine times in ten, but another choice of orbitals often changes a share by 10 to 60% of itself, and typically moves a centre by 0.1 eV, or by 0.3 for an early metal's d and 0.7 for a metal's p."}, "notes": ["Our DFT code projects the states on free atoms' orbitals, made orthogonal by Löwdin's method, and our own script averages over energy, so counts and shares are approximate.", "A shell's centre is the mean energy of the middle 80% of its filled states, over all its element's atoms, and its marks are the means around their 10% and 90% points. Its count includes its share of the bonds, so a formally empty shell has one too.", "Energies are from the Fermi level, and states are counted down to −12 eV, or −17 for Ge 4s, Ge 4p, Sb 5s and Sb 5p. A shell may have gaps between its marks, so its centre is a mean and needn't be a level. Weight in a distant band can pull a mark far out, and the centre too.", "Densities of states are of both spins, and are converged to about 5%, except beside narrow peaks and in dips. Those at the Fermi level are averaged over about 0.1 eV, so beside a steep edge they take in its tail.", "The rest of the states lies in shells that aren't named, such as most elements' outer s, or in no orbital, as between the atoms. Most metals' empty p shells aren't projected on, so their neighbours' counts and shares take in part of that weight.", "These states are calculated without spin–orbit coupling, which would split Sb 5p."], "structure": {"cell": {"a": 3.719, "b": 5.698, "c": 6.378}, "sites": [["Rh", "2a", 0, 0.238, 0], ["Rh", "2a", 0, 0.7558, 0.1015], ["Ge", "2a", 0, 0.0497, 0.3894], ["Sb", "2a", 0, 0.5626, 0.7203]], "relaxed_in": "r²SCAN", "starting_structure": "a calculated one from the Open Quantum Materials Database"}, "values": {"filled_shells": {"Rh 4d": {"electrons_per_atom": 8.4, "centre_eV": -2.89, "lower_mark_eV": -5.2, "upper_mark_eV": -1.2}, "Ge 4s": {"electrons_per_atom": 1.5, "centre_eV": -8.99, "lower_mark_eV": -10.8, "upper_mark_eV": -4.3}, "Ge 4p": {"electrons_per_atom": 2.6, "centre_eV": -3.71, "lower_mark_eV": -6.9, "upper_mark_eV": -1.0}, "Sb 5s": {"electrons_per_atom": 1.5, "centre_eV": -10.3, "lower_mark_eV": -11.9, "upper_mark_eV": -5.2}, "Sb 5p": {"electrons_per_atom": 3.1, "centre_eV": -4.3, "lower_mark_eV": -7.0, "upper_mark_eV": -1.2}}, "states_at_the_fermi_level_per_eV_per_atom": 0.15, "mean_states_per_eV_per_atom_in_ranges_from_the_fermi_level": {"−1.5 to 0 eV": 0.62, "−0.3 to 0 eV": 0.17, "0 to 0.3 eV": 0.2, "0 to 1.5 eV": 0.35}, "shares_at_the_fermi_level_percent": {"Rh 4d": 52, "Sb 5p": 19, "Ge 4p": 17, "Sb 5s": 3, "Ge 4s": 3, "the rest": 5}, "states_at_the_fermi_level_per_eV_per_atom_of_its_element": {"Rh 4d": 0.16, "Ge 4s": 0.019, "Ge 4p": 0.11, "Sb 5s": 0.021, "Sb 5p": 0.12}}, "ground_state": {"method": "r²SCAN", "program": "our DFT code", "energy_above_hull_meV_per_atom": 17, "magnetic_order": "none"}, "notes_on_the_results": {"notes": ["Within 1.5 eV of the Fermi level the density of states, per eV and atom and averaged over about 0.1 eV, is highest (1.45) at the lower end of that range. Within 1.5 eV of the Fermi level it is lowest (0.15) at the Fermi level.", "The remaining notes are on the crystal's structure and ground state.", "The crystal lies 17 meV per atom above another structure of this formula, one built by analogy with a form of Rh₂GeP, in space group P2_1/c."]}, "run_times": {"this_property": ["Our DFT code, r²SCAN single point with density of states (8 atoms, 360 k-points, 2,376-point k-mesh for the density of states): 83 s on 16 vCPUs (Intel Xeon)."]}}